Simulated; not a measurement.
{"formula": "Ag2ScTi2S6", "space_group": "P-31m", "property": "magnetic ground state among collinear orders", "method": {"name": "r²SCAN", "program": "dft", "known_error": "On metals with no moment on V to Ni or in an f shell in our tests, it told rightly whether a magnet has a net moment or is an antiferromagnet in 4 of 7, gave moments to 7 of 18 that have no magnetic order, and made weak magnets' moments several times too large. Its competing phases and elements may have used any of our builds. Put on one zero, their energies agreed within 0.13 meV per atom in nine of ten, but about one magnetic run in fifty ended in another state."}, "notes": ["The moments are spins alone, and a site's is that within a sphere whose radius is about 0.4 of its atom's shortest bond.", "Without a U, r²SCAN can turn an insulating sulfide or selenide with moments into a metal, as r²SCAN did GaV₄S₈ in our tests, though most such metals had no gap in HSE06 either."], "caution": "Some of these results are doubtful; see the notes after them.", "structure": {"cell": {"a": 6.182, "c": 6.459}, "sites": [["Ag", "2c", "1/3", "2/3", 0], ["Sc", "1b", 0, 0, 0.5], ["Ti", "2d", "1/3", "2/3", 0.5], ["S", "6k", 0.3422, 0, 0.2808]], "relaxed_in": "r²SCAN", "starting_structure": "a calculated one from the Alexandria database"}, "values": {"magnetic_order": "antiferromagnetic", "kind_of_order_is_decided_in_this_method": true, "net_moment_μB_per_formula_unit": 0.0, "list_of_orders": [{"order": "the ground state's order (spins opposed in none of the Ti–Ti pairs at 3.57 Å and all at 6.46 Å)", "energy_meV_per_magnetic_atom": -4.7}, {"order": "parallel spins", "energy_meV_per_magnetic_atom": 0}, {"order": "spins opposed in 1/3 of the Ti–Ti pairs at 3.57 Å and all at 6.46 Å (0.2 μB on Ti)", "energy_meV_per_magnetic_atom": 2.2}, {"order": "spins opposed in 1/3 of the Ti–Ti pairs at 3.57 Å and none at 6.46 Å", "energy_meV_per_magnetic_atom": 3.4}]}, "ground_state": {"method": "r²SCAN", "program": "dft", "energy_above_hull_meV_per_atom": 47}, "notes_on_the_results": {"notes": ["By their coarse meshes of k-points, the list's energies can be several meV off.", "Spins are parallel out to 6.18 Å, and opposed in all of the Ti–Ti pairs at 6.46 Å and in none at 7.14 Å. The spins form alternating (001) layers, 6.5 Å apart. DFT often gives a metal weak moments that the real one lacks, so this one's may not be real.", "This is the lowest state found from 11 collinear starts. The list's distances and energies, per Ti, are from rougher runs with fewer k-points, on the structure relaxed from parallel spins. With the full k-points, and relaxed only where that promised a gain, this state lies 5.0 meV per Ti below parallel spins. Relaxing this order promised next to no gain, so its structure is the one to which the parallel start relaxed. The list leaves out further states, from +5.6 up.", "The ground state's Fermi level lies about 0.3 eV above a gap of about 0.6 eV, with 2 electrons between them for every 22 atoms."]}}